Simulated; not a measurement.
{"formula": "Pu2Br2Cl3", "space_group": "C2/m", "property": "relaxed structure and formation energy", "method": {"name": "r²SCAN+rVV10", "program": "dft", "known_error": "On compounds of Pa to Cm in our tests, with or without rVV10, it missed over 50 measured formation enthalpies by 0.07 to 0.08 eV per atom and 147 volumes by 2.2% on average."}, "notes": ["A learned potential took the relaxation's first steps, and DFT finished it. No distortion of lower symmetry was looked for, except any that an order of spins or orbitals brings, so the crystal may be unstable against one.", "The values with spin–orbit coupling rest on a further run, with no atom moved and the spins started along c. All the others leave it out. With Pa to Cm we haven't tested the coupling's effect on the formation energy against measurement, and it can differ much between functionals and between programs.", "The hull is built from a list of measured and predicted phases of these elements, in the same method. Most of those were relaxed by a learned potential and then loosely by DFT, which in a few left the potential's cell as it was.", "In our tests the cohesive energies of Th to Cm missed by up to 1 eV per atom.", "The density takes Pu's mass number as 244.", "A label such as Cl1 counts that element's sites, in the structure's order.", "The formation energy is relative to distorted δ-Pu (not its usual form, antiferromagnetic in r²SCAN+rVV10, unlike the real metal), solid Br₂ and Cl₂ molecules.", "Our list of phases has no other structure of this formula, so none was compared.", "A partly filled 5f shell has several states in r²SCAN, and a calculation can end in one that is up to 0.1 eV per atom above the lowest, with another gap and another ranking of the magnetic orders. In our tests, r²SCAN put plutonium's dihalides, Pu₂Cl₅ and Pu₂Br₅ 50 to 150 meV per atom below mixtures of the metal and the trihalide. That is doubtful, since a study of the phase diagram of Pu and PuCl₃ found no lower chloride (Los Alamos report LADC-5728).", "The moments on plutonium are the spins alone, without the orbital moment, which opposes the spin and is usually as large or larger. The real moments on plutonium, and their order, may be quite different, or they may vanish. With five 5f electrons plutonium's real moment is about 1 μB at most, and with six it is zero, so a larger spin here doesn't mean a larger real moment.", "Plutonium has no stable isotope, so this crystal is radioactive.", "r²SCAN+rVV10 can choose the wrong magnetic order, or give one to a crystal that really has none."], "structure": {"cell": {"a": 11.024, "b": 4.336, "c": 7.934, "beta": 110.64}, "sites": [["Pu", "4i", 0.3433, 0, 0.7808], ["Br", "4i", 0.3496, 0, 0.1859], ["Cl", "2a", 0, 0, 0], ["Cl", "4i", 0.1302, 0, 0.4413]], "relaxed_in": "r²SCAN+rVV10", "before_relaxation": {"source": "a calculated one from the Alexandria database", "space_group": "C2/m", "cell": {"a": 12.452, "b": 4.096, "c": 8.073, "beta": 112.02}, "sites": [["Pu", "4i", 0.326, 0, 0.7821], ["Br", "4i", 0.3404, 0, 0.1862], ["Cl", "2a", 0, 0, 0], ["Cl", "4i", 0.1336, 0, 0.4345]]}}, "values": {"formation_energy_eV_per_atom": -2.29, "energy_above_hull_meV_per_atom": 0, "cohesive_energy_eV_per_atom": 4.33, "band_gap_eV": 0.29, "gap_is_direct": true, "least_direct_gap_eV": 0.29, "density_g_per_cm3": 7.06, "volume_Å3_per_atom": 25.35, "magnetic_order": "ferromagnetic", "kind_of_order_is_decided_in_this_method": true, "net_moment_μB_per_formula_unit": 11.0, "formation_energy_with_spin_orbit_eV_per_atom": -2.225, "band_gap_with_spin_orbit_eV": 0.23, "dimensions_of_bonding": 3, "is_polar": false, "nearest_neighbours_Å": {"Pu–Cl": 2.87, "Pu–Br": 3.11}, "neighbours": {"Pu": "5 Cl (2 at 2.87, 1 at 2.88 and 2 at 2.93 Å) and 4 Br (2 at 3.11, 1 at 3.19 and 1 at 3.30 Å)", "Br": "4 Pu (2 at 3.11, 1 at 3.19 and 1 at 3.30 Å)", "Cl1": "4 Pu at 2.93 Å", "Cl2": "3 Pu (2 at 2.87 and 1 at 2.88 Å)"}, "shortest_distances_of_other_pairs_Å": {"Pu–Pu": 3.94}, "lowest_mixture_of_other_formulas": [{"formula": "Pu2Cl5", "space_group": "C2/c", "share_of_atoms": 0.6, "formation_energy_eV_per_atom": -2.505, "structure_is_from": "OQMD"}, {"formula": "Pu2Br5", "space_group": "P2_1/m", "share_of_atoms": 0.4, "formation_energy_eV_per_atom": -1.935, "structure_is_by_analogy": true}], "energy_above_that_mixture_meV_per_atom": -13}, "notes_on_the_results": {"notes": ["Through its 4 Br and 5 Cl, Pu shares faces with 3 Pu, edges with 4 Pu, and corners with 6 Pu.", "The band gap is direct, at the zone-boundary point k = (0.5, 0.5, 0). Both edges of the gap belong to the majority spin. The valence bands are as high at the zone-boundary point k = (0.5, 0.5, −0.5), to within 0.01 eV. r²SCAN puts the filled 5f levels of plutonium too high and the empty ones too low, so the real gap may be much wider than r²SCAN's, as it was by 1.5 to 2 eV in our tests of three dioxides. Here k is in the reciprocal axes of the conventional cell.", "Spin–orbit coupling changes the gap by at most a third, and on average narrows the direct gaps by under a third of the least one, so the bands are taken not to be inverted by it."]}, "run_times": {"relaxation_and_ground_state": ["The learned potential PET-OMat, first guess at the structure, which DFT may not use (7 atoms): 9 s on 4 vCPUs (AMD EPYC).", "r²SCAN+rVV10 single point, 6 runs (7 atoms, spin-polarised): from 52 s (120 k-points, light settings) to 98 s (60 k-points) on 4 vCPUs (Intel Xeon), summing to 7.4 min.", "r²SCAN+rVV10 single point, 20 runs (spin-polarised): from 23 s (14 atoms, 60 k-points, light settings) to 7.2 min (14 atoms, 64 k-points, light settings) on 16 vCPUs (Intel Xeon), summing to 25 min.", "r²SCAN+rVV10 relaxation, 2 runs (7 atoms, spin-polarised): 54 s (120 k-points, 2 steps) and 5.8 min (225 k-points, 9 steps) on 16 vCPUs (Intel Xeon).", "r²SCAN+rVV10 single point with band energies, 2 runs (7 atoms, 240 k-points, spin-polarised): 64 s (bands at 36 k-points) and 88 s (bands at 220 k-points) on 16 vCPUs (Intel Xeon).", "r²SCAN+rVV10 single point with band energies (7 atoms, 72 k-points, bands at 18 k-points, spin-polarised): 1.9 min on 4 vCPUs (Intel Xeon).", "r²SCAN+rVV10+SOC single point with band energies, 2 runs (7 atoms, 72 k-points): 1.9 min (bands at 18 k-points) and 4.0 min (with a search for the band edges over many further k-points) on 16 vCPUs (Intel Xeon).", "Together these used 11 vCPU-hours."]}}